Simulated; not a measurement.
{"formula": "CsTmS2", "space_group": "R-3m", "property": "orbital make-up of the electronic states", "method": {"name": "r²SCAN+rVV10, with Löwdin's projections of the states", "program": "our DFT code", "known_error": "In our tests on 61 crystals, our DFT code and VASP agreed within 0.05 eV on a centre and 1 point on a share nine times in ten, but another choice of orbitals often changes a share by 10 to 60% of itself, and typically moves a centre by 0.1 eV, or by 0.3 for an early metal's d and 0.7 for a metal's p."}, "notes": ["Our DFT code projects the states on free atoms' orbitals, made orthogonal by Löwdin's method, and our own script averages over energy, so counts and shares are approximate.", "A shell's centre is the mean energy of the middle 80% of its filled states, over all its element's atoms, and its marks are the means around their 10% and 90% points. Its count includes its share of the bonds, so a formally empty shell has one too.", "Energies are from the valence-band top, and states are counted down to −17 eV. A shell may have gaps between its marks, so its centre is a mean and needn't be a level. Weight in a distant band can pull a mark far out, and the centre too.", "The shares of the highest filled and the lowest empty state are means over any states that are degenerate with them. Those within 0.3 eV can differ, since a flatter band nearby can outweigh that state.", "The empty d shell of Cs isn't projected on, so the other atoms' shares take in part of that weight.", "The d shell of Tm is wide enough to take in part of the neighbours' states, so its weight in the filled states can be too high.", "These states are calculated without spin–orbit coupling, which would split Cs 5p.", "The remaining notes are on the crystal's structure and ground state.", "Tm is calculated as trivalent, with its 4f electrons held in the core, so their moment and levels are left out. Its PAW file is pslibrary's, regenerated with an added f projector that was set by agreement with VASP.", "Tm's empty 4f level may really lie below the conduction band, and narrow the gap.", "The gap in r²SCAN+rVV10 is usually too narrow, unless a real 4f level lies inside it."], "caution": "Some of these results are doubtful; see the notes after them.", "structure": {"cell": {"a": 3.995, "c": 23.999}, "sites": [["Cs", "3a", 0, 0, 0], ["Tm", "3b", 0, 0, 0.5], ["S", "6c", 0, 0, 0.2269]], "relaxed_in": "r²SCAN+rVV10", "starting_structure": "a calculated one from the Materials Project"}, "values": {"filled_shells": {"Cs 5p": {"electrons_per_atom": 5.9, "centre_eV": -8.11, "lower_mark_eV": -8.8, "upper_mark_eV": -7.7}, "Tm 5d": {"electrons_per_atom": 1.8, "centre_eV": null, "lower_mark_eV": null, "upper_mark_eV": -1.1}, "S 3p": {"electrons_per_atom": 4.9, "centre_eV": -1.49, "lower_mark_eV": -2.7, "upper_mark_eV": -0.5}}, "shares_within_0.3_eV_of_the_valence_band_top_percent": {"S 3p": 94, "Tm 5d": 2, "the rest": 4}, "shares_within_0.3_eV_of_the_conduction_band_bottom_percent": {"Tm 5d": 54, "S 3p": 5, "the rest": 41}, "shares_of_the_highest_filled_state_percent": {"S 3p": 99, "the rest": 1}, "shares_of_the_lowest_empty_state_percent": {"Tm 5d": 54, "S 3p": 4, "the rest": 42}}, "ground_state": {"method": "r²SCAN+rVV10", "program": "our DFT code", "energy_above_hull_meV_per_atom": 0, "magnetic_order_without_4f_moments": "none"}, "notes_on_the_results": {"notes": ["Part of Tm 5d lies far down, among the s bands, which pull its lower mark down to −11.3 eV, and can pull its centre too, which comes out at −3.10 eV, so neither is given as a value.", "The highest energy at which Cs 5p holds most of the states is −7.57 eV, and the next band begins 4.20 eV above that.", "The rest of the states lies in shells that aren't named, such as most elements' outer s, or in no orbital, as between the atoms. At the conduction-band bottom it is so large that the named shells are a poor description. Most metals' empty p shells aren't projected on, so their neighbours' counts and shares take in part of that weight."]}, "run_times": {"this_property": ["Our DFT code, r²SCAN+rVV10 single point with density of states (4 atoms, 8×8×8 k-mesh, 16×16×16 k-mesh for the density of states): 10 s on 16 vCPUs (AMD EPYC)."]}}